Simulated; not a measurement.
{"formula": "AlN", "crystal": "AlN", "space_group": "P6_3mc", "property": "how much a point defect lowers the lattice thermal conductivity", "of": {"defect": "Mo on Al's site", "site": "2b (0.3333, 0.6667, 0.0017)", "charge": -1, "unpaired_electrons": 4, "guest's_distance_from_that_site_in_r²SCAN_Å": 0.14, "masses_amu": {"Mo": 96.0, "Al": 27.0}, "1e20_per_cm3_as_percent_of_the_atoms": 0.1}, "series": ["Defects on Al's site in AlN, at a charge of −1, as scatterers of heat", "Mo on Al's site in AlN, at each charge, as a scatterer of heat", "Mo on Al's site in different crystals, at a charge of −1, as a scatterer of heat"], "method": {"programs": "VASP 6.6.1 for the forces, phono3py 4.13 for three-phonon scattering and the Boltzmann equation, FourPhonon 1.3 for four-phonon scattering, and our own scripts for the sum over the three lowest branches, isotope scattering (by Tamura's formula), relaxations, force constants and T-matrix", "steps": ["The defect's spin and starting structure were taken from a separate search of ours in VASP, among several structures. By that search's energies in r²SCAN, set against HSE06's band edges, this is its stable charge for Fermi levels from 4.43 to 5.16 eV above the valence-band top, in a gap of 5.6 eV.", "It was relaxed in r²SCAN in supercells of 72 and 192 sites, and from r²SCAN's structure in HSE06 and in PBEsol in 72, each at that method's own lattice constants, in a uniform background charge, with its spin held. Since one k-point can distort a defect in the small supercell, r²SCAN relaxed it there with 3 symmetric ones, and the force that one alone then leaves was taken out of the other two methods' first relaxations. Its distances and stretching constants are given for the large supercell in r²SCAN, and for the small one in the other two. ", "In each of those, force constants were calculated for the guest and its first neighbours, and for any far-moved or spin-bearing atoms and their neighbours, by moves of ±0.02 Å, with symmetry used for equivalent atoms. In r²SCAN's small supercell that was done for the nearest 18 atoms, out to about the second neighbours, and every method takes the outer ones' part from there. HSE06 and PBEsol take the change from the small supercell to the large one from r²SCAN. Further out, to about 9 Å, the change in the force constants comes from the defect's strain and the pure crystal's third-order constants.", "Each phonon's rate of scattering is the T-matrix's, which holds to all orders for one defect in an endless crystal (after Mingo and others, 2010). It's averaged over the defect's orientations, multiplied by the concentration, and added to the phonon's other rates. A rate that is given for a frequency is a weighted mean over the phonons within about 12% of it, each scaled to it as the fourth power (or within about 20% and as the square, for the pure crystal's). So near a sharp resonance it can be far from the rate at that very frequency. Mass and bonds interfere, so their separate parts don't add up to the whole. A resonance here is a frequency at which one scattering channel's phase shift rises through an odd multiple of π/2, where that channel scatters as strongly as it can. It may be sharp or very broad, and is counted only if the shift goes on by at least 0.1π before it falls back. The shifts are found with the crystal's spectrum smoothed over about 0.2% of its highest frequency, so a resonance that needs a sharper feature of that spectrum, such as a flat band's edge, isn't counted. In 200 tests on coarser grids of frequencies and wavevectors, 96% gave the same result within 3%. In the others the lowest resonance moved by up to 60%, or was found on only one grid.", "The pure crystal was relaxed in each method, at 0 K and with no thermal expansion. HSE06's was relaxed in r²SCAN with the hybrid's change in the forces and stress added, as found in a supercell of 72 atoms.", "Its harmonic force constants come from moving each atom by ±0.02 Å, in r²SCAN in a supercell of 192 atoms. HSE06's and PBEsol's are those, plus the method's own difference from r²SCAN in 72 atoms. Each supercell has one k-point, away from Γ, and a cutoff of 420 eV. The dipoles' long-range part has VASP's Born charges in PBEsol, and the electronic permittivity in r²SCAN from our DFT code. It's multiplied by 1.01 in HSE06 and 0.92 in PBEsol, as fitted to their distant force constants.", "Its third- and fourth-order constants were fitted to the forces in small, randomly shaken supercells, in r²SCAN and in PBEsol. HSE06 has no fit of its own. It takes r²SCAN's, with the third order multiplied by 0.99, the ratio of the two methods' cubic forces in one shaken supercell.", "The conductivity is the lattice's alone, with three-phonon, four-phonon and natural isotope scattering, and is a mean over directions unless one is named. Relaxation times were summed over a mesh of 10,625 wavevectors, except in the three lowest branches, which our own script summed over 6,000 distinct ones that crowd towards Γ. There the three- and four-phonon rates are interpolated, with the three-phonon ones near Γ calculated on meshes two and four times as fine. For longer waves than were calculated, both are taken to fall as the square of the frequency. What the full solution of the Boltzmann equation adds to the relaxation times' result was taken from a mesh of 2,025 wavevectors, and the tunnelling between branches was added."], "known_error": "This method missed our pass mark against measurements at 300 K. For 11 impurities that give few free carriers, r²SCAN's added thermal resistivity is typically off by a factor of 1.6, either way, where the mark was 1.5. The worst three are off by 2.5 to 3, and the conductivity itself typically by 22%. Of 21 pairs of their samples that differ clearly, 15 are in the right order. A twelfth impurity gave no result. It's much worse for dopants that give free carriers. For five in Si, 3C-SiC and GaN, the measured added resistivity is typically four times r²SCAN's, and can be far more, probably because the carriers' own scattering is left out. So these values aren't those of a crystal with that many free carriers. The change in the force constants is cut off beyond the nearest atoms, in every method alike. Against r²SCAN's own forces for a frozen sound wave, on ten dopants, that put the bonds' part of the scattering off by about 10% in the middle of the acoustic band, and by a typical factor of 1.5 (2.7 at worst) at the lowest frequencies tested, either way. Against published calculations of 12 defects, r²SCAN's added resistivity is within 40% for nine. For three shallow dopants it's about two to four times smaller than theirs, which we haven't explained."}, "results": {"r²SCAN": {"mean_conductivity_at_300_K_without_free_carriers_W_per_m_K": {"pure": 339, "1e17 per cm³": 336, "1e18 per cm³": 319, "1e19 per cm³": 243, "1e20 per cm³": 102, "1e21 per cm³": 25.6}, "defects_per_cm3_that_lower_it_by": {"a tenth": 2e+18, "half": 3.3e+19}, "with_1e20_defects_per_cm3": {"fall_at_300_K_percent": 70, "added_thermal_resistivity_at_300_K_m_K_per_kW": 6.9, "conductivity_at_300_K_with_part_of_the_scattering_W_per_m_K": {"the change of mass alone": 153, "the change of the bonds alone": 121}, "other_conductivities_W_per_m_K": {"across c, at 300 K": {"pure": 347, "with_defects": 99.9}, "along c, at 300 K": {"pure": 324, "with_defects": 106}, "at 200 K": {"pure": 724, "with_defects": 122}, "at 400 K": {"pure": 219, "with_defects": 86.8}, "at 600 K": {"pure": 129, "with_defects": 66.4}, "with boundaries that limit free paths to 20 nm, at 300 K": {"pure": 36.8, "with_defects": 27.6}, "with boundaries that limit free paths to 100 nm, at 300 K": {"pure": 103, "with_defects": 54.1}, "with boundaries that limit free paths to 1000 nm, at 300 K": {"pure": 227, "with_defects": 77.4}}, "below_which_half_of_the_heat_is_carried_by_relaxation_times_at_300_K": {"frequency_THz": {"pure": 5.4}, "free_path_nm": {"pure": 280}}, "mean_scattering_rates_of_phonons_at_300_K_per_ns": {"2 THz": {"by_their_mass_alone": 0.95, "in_the_pure_crystal": 3.2}, "3 THz": {"by_their_mass_alone": 7.3, "in_the_pure_crystal": 7.0}, "4 THz": {"by_the_defects": 170, "by_their_mass_alone": 49, "by_their_bonds_alone": 69}, "6 THz": {"by_the_defects": 90, "by_their_mass_alone": 190, "by_their_bonds_alone": 140, "in_the_pure_crystal": 32}, "8 THz": {"by_the_defects": 120, "by_their_mass_alone": 59, "by_their_bonds_alone": 110, "in_the_pure_crystal": 63}, "12 THz": {"by_the_defects": 130, "by_their_mass_alone": 64, "by_their_bonds_alone": 110, "in_the_pure_crystal": 150}}}, "lowest_resonance": {"frequency_THz": 1.6}, "the_guest's_neighbours": [{"to": "1 N", "distance_Å": 2.07, "stretching_constant_eV_per_Å2": 10.5}, {"to": "1 N", "distance_Å": 2.11, "stretching_constant_eV_per_Å2": 10.4}, {"to": "2 N", "distance_Å": 2.18, "stretching_constant_eV_per_Å2": 6.0}], "Al's_neighbours_in_the_pure_crystal": [{"to": "3 N", "distance_Å": 1.89, "stretching_constant_eV_per_Å2": 9.0}, {"to": "1 N", "distance_Å": 1.9, "stretching_constant_eV_per_Å2": 8.2}], "principal_stiffnesses_against_moving_that_atom_alone_eV_per_Å2": {"Mo": [6.7, 14.4, 20.8], "Al in the pure crystal": [20.8, 23.0, 23.0]}}, "HSE06": {"no_result": "Its distortion in HSE06 is much like r²SCAN's, but turned or mirrored. So the force constants that HSE06 takes from r²SCAN don't fit its own, and no values are given."}, "PBEsol": {"no_result": "Set in the endless crystal, the defect's force constants in PBEsol leave one distortion unstable, though the supercell showed no clear instability. So it lies too near an instability for harmonic scattering rates."}}, "structure": {"host": {"cell_in_Å": {"r²SCAN": {"a": 3.105, "c": 4.976}, "HSE06": {"a": 3.104, "c": 4.975}, "PBEsol": {"a": 3.113, "c": 4.982}}, "sites_in_r²SCAN": [["Al", "2b", 0.3333, 0.6667, 0.0017], ["N", "2b", 0.3333, 0.6667, 0.3833]], "starting_structure": "a measured one from the Crystallography Open Database"}, "the_guest's_place_in_r²SCAN_as_fractions_of_the_cell": [0.359, 0.641, 0.996], "nearby_atoms_in_r²SCAN_in_Å_from_the_guest_with_x_along_a_and_y_in_the_plane_of_a_and_b": [["Mo", 0.0, 0.0, 0.0], ["N", 1.7, -0.98, -0.68], ["N", -0.12, 0.07, 2.11], ["N", -0.16, 2.08, -0.63], ["N", -1.88, -0.9, -0.63], ["N", -0.11, 0.06, -2.99], ["Al", 1.43, -2.64, 0.04], ["Al", 3.0, 0.09, 0.04], ["Al", 1.44, -0.83, 2.53], ["Al", 1.49, -0.86, -2.51], ["Al", 1.43, 2.74, 0.03], ["Al", -1.66, -2.6, 0.03], ["Al", -0.13, 1.9, -2.47], ["Al", -1.71, -0.84, -2.47], ["Al", -0.12, 1.88, 2.53], ["Al", -1.68, -0.84, 2.53], ["Al", -1.7, 2.79, 0.03], ["Al", -3.26, 0.08, 0.03]]}, "notes": {"on all the methods": ["These values are for this defect alone, spread at random, with no clusters or precipitates. The higher concentrations may be far more than the crystal can dissolve.", "A charged defect comes with free carriers or with other defects that balance its charge, and their own scattering is left out, as is any heat that carriers conduct. For a shallow dopant, the free carriers can scatter more than the dopant does.", "The charge's pull on the ions is included only within the supercell. In 16 tests in r²SCAN, carrying it on to 11 Å by Coulomb's law typically raised the added resistivity by about 10% (from −4 to +21%), so it's probably a little low here, unless other charges screen that pull. The rates at the lowest frequencies typically rose by half, and at most nearly threefold, while some others fell. In 56 more tests it moved the lowest resonance by over 10% in about a tenth, and at most by a factor of two.", "Scattering by the defect's spin, or by its hopping between equivalent distortions, is left out.", "Spin–orbit coupling is left out.", "In r²SCAN, the added resistivity at 1e20 per cm³ changes by 2% without the finest mesh of wavevectors, by relaxation times, and by 11% if the second neighbours' own force constants come from the strain alone.", "The pure crystal's own force constants and scattering rates were calculated once beforehand, in 203 core-hours, which the runs below leave out.", "VASP prints its BRMIX warning once in a charged cell's first, rough run, since that starts from neutral atoms' density. That one is harmless."], "on r²SCAN": ["The guest is held so loosely that it would move by 0.15 Å (root mean square) along its softest direction at 300 K, against 0.05 Å in the pure crystal. Harmonic force constants describe that poorly, so these values are rough.", "Left free, it lost some of the symmetry of r²SCAN's structure in the small supercell, but gained under 1 meV by that. The single k-point lacks that symmetry too and is the likely cause, so it was relaxed again with the symmetry held, and that is the structure used."]}, "run_times": ["r²SCAN relaxation in VASP, 7 runs (72 to 192 atoms): 299 to 1,585 s each on 32 vCPUs (AMD EPYC, Intel Xeon).", "r²SCAN relaxation in VASP, 3 runs (72 atoms): 96 to 165 s each on 16 vCPUs (AMD EPYC, Intel Xeon).", "r²SCAN force constants in VASP, 3 runs (72 atoms): 793 to 1,699 s each on 16 vCPUs (AMD EPYC).", "the change in the force constants, and the supercell's stability, 7 runs: 1 to 2 s each on 4 vCPUs (AMD EPYC, Intel Xeon).", "r²SCAN force constants in VASP, 4 runs (192 atoms): 1,929 to 2,357 s each on 32 vCPUs (AMD EPYC, Intel Xeon).", "the T-matrix, and the Boltzmann equation in phono3py: 317 s on 16 vCPUs (AMD EPYC).", "the scattering's phase shifts, for any resonances: 54 s on 16 vCPUs (AMD EPYC).", "HSE06 relaxation in VASP, 6 runs (72 atoms): 497 to 1,692 s each on 16 vCPUs (AMD EPYC, Intel Xeon).", "HSE06 single point, with the orbitals' phases, in VASP, 2 runs (72 atoms): 364 to 397 s each on 16 vCPUs (AMD EPYC, Intel Xeon).", "HSE06 force constants in VASP, 5 runs (72 atoms): 1,151 to 3,870 s each on 16 vCPUs (AMD EPYC, Intel Xeon).", "the T-matrix, and the Boltzmann equation in phono3py, with no result, 2 runs: 26 to 36 s each on 16 vCPUs (AMD EPYC).", "PBEsol relaxation in VASP, 4 runs (72 atoms): 76 to 423 s each on 16 vCPUs (AMD EPYC, Intel Xeon).", "PBEsol force constants in VASP, 3 runs (72 atoms): 878 to 999 s each on 16 vCPUs (AMD EPYC, Intel Xeon).", "PBEsol relaxation in VASP, 3 runs (72 atoms): 187 to 1,256 s each on 32 vCPUs (AMD EPYC, Intel Xeon)."]}